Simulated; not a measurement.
{"formula": "La8Zn2Sn", "space_group": "C2/m", "property": "Mössbauer parameters", "of": {"nucleus": "119Sn"}, "method": {"name": "r²SCAN", "program": "dft", "known_error": "In our tests its isomer shifts missed 27 measured ones by 0.12 mm/s on average, and its splittings were typically a quarter off, and too large for tin(II)."}, "notes": ["The parameters are for atoms at rest. Velocities are for the γ ray of 23.87 keV. The splitting has the sign of eQVzz, for the excited level's tabulated quadrupole moment Q of −132 mb (Stone, IAEA, INDC(NDS)-0833, 2021).", "The isomer shift is against CaSnO₃ or SnO₂, from the density at the nucleus by a straight line that is fitted to the measured shifts of 27 sites. How well it ranks similar crystals hasn't been tested.", "Spin–orbit coupling is left out, which can move the gradients at and beside Sn. In our tests it moved some heavy elements' by next to nothing, and Bi's in Bi₂Se₃ by over half."], "structure": {"cell": {"a": 18.453, "b": 5.045, "c": 8.318, "beta": 116.36}, "sites": [["La", "4i", 0.0887, 0, 0.4622], ["La", "4i", 0.1791, 0, 0.9722], ["La", "4i", 0.3197, 0, 0.7178], ["La", "4i", 0.4635, 0, 0.2406], ["Zn", "4i", 0.3154, 0, 0.3372], ["Sn", "2a", 0, 0, 0]], "relaxed_in": "r²SCAN", "starting_structure": "a calculated one from the Alexandria database"}, "values": {"sites": {"Sn": {"isomer_shift_mm_per_s": 1.86, "quadrupole_splitting_mm_per_s": 0.58, "Vzz_1e21_V_per_m2": -6.84, "asymmetry": 0.31, "Vzz_axis": "at 46° to its shortest bond (to La)"}}}, "ground_state": {"method": "r²SCAN", "program": "dft", "energy_above_hull_meV_per_atom": 36, "magnetic_order": "none"}, "notes_on_the_results": {"notes": ["By Löwdin's projections, Sn's valence shell holds 1.39 s and 3.00 p electrons, of which the p orbital along the axis of Vzz holds 0.99 electrons, and the two across it 1.01 each on average. These counts move charge from anions to cations, so they compare only between sites with like neighbours, and to about 0.03 electron. In our tests an imbalance of under 0.2 electron followed the gradient poorly. In a few test crystals an s electron was worth about +3.6 mm/s of shift, and a p electron −0.4."]}, "run_times": {"this_property": ["r²SCAN single point with electric field gradients, 2 runs (11 atoms): 18 s (240 k-points) and 30 s (640 k-points) on 16 vCPUs (AMD EPYC).", "r²SCAN single point (11 atoms, 240 k-points): 19 s on 16 vCPUs (AMD EPYC).", "Together these used 18 vCPU-minutes."]}}